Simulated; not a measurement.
{"formula": "Cr2Ru3Ir3", "space_group": "Pm", "property": "plasma frequency and Fermi velocity", "method": {"name": "r²SCAN", "program": "The DFT code and BoltzTraP2 26.3.1", "known_error": "In our tests on 28 metals, its plasma frequencies missed the measured ones by 13% in the median and were mostly too high, most of all in the magnets Fe and FeSn, at 1.7 and 2.6 times the measured."}, "notes": ["BoltzTraP2 interpolated the bands from 3900 irreducible k-points. The sums over the Fermi surface are at 300 K, without spin–orbit coupling. The plasma frequency is Drude's, unscreened. All electrons are taken to have one mean free path λ, which isn't calculated. Correlations that make electrons heavier are left out.", "These are the figures of the magnetic order that is given, and can change much with that order.", "The remaining notes are on the crystal's structure and ground state.", "r²SCAN puts the magnetic metals Cr, Fe and Co too low in energy beside many of their compounds, so one that has been made can seem unstable, most of all where that element is among its competing phases.", "The magnetic orders were compared without spin–orbit coupling, which is strong on Ru, and can change which is lowest.", "r²SCAN can give a metal moments that are too large, or that the real one lacks, and can choose the wrong order."], "structure": {"cell": {"a": 5.412, "b": 4.295, "c": 5.41, "beta": 120.13}, "sites": [["Cr", "1a", 0, 0, 0], ["Cr", "1b", 0.3333, 0.5, 0.6655], ["Ru", "1a", 0.0015, 0, 0.5026], ["Ru", "1a", 0.4972, 0, 0.9965], ["Ru", "1b", 0.8355, 0.5, 0.6675], ["Ir", "1a", 0.4995, 0, 0.5017], ["Ir", "1b", 0.3303, 0.5, 0.1619], ["Ir", "1b", 0.8331, 0.5, 0.1633]], "relaxed_in": "r²SCAN", "starting_structure": "a calculated one from the Open Quantum Materials Database"}, "values": {"plasma_frequency_eV": 5.31, "rms_fermi_velocity_1e5_m_per_s": 4.55, "resistivity_times_mean_free_path_1e-16_ohm_m2": 8.73, "lowest_plasma_frequency_eV": 5.23, "highest_plasma_frequency_eV": 5.4, "resistivity_times_mean_free_path_along_best_axis_1e-16_ohm_m2": 8.54, "resistivity_times_mean_free_path_along_worst_axis_1e-16_ohm_m2": 8.92, "spin_polarisation_of_current_percent": 21}, "ground_state": {"method": "r²SCAN", "program": "dft", "energy_above_hull_meV_per_atom": 17, "magnetic_order": "ferrimagnetic"}, "notes_on_the_results": {"notes": ["The plasma frequency is 5.40 eV at 17° from the normal to the ab plane, 5.31 along b and 5.23 at 17° from a, with a root mean square of 5.31.", "The resistivity times λ is 8.54 × 10⁻¹⁶ Ω m² at 17° from the normal to the ab plane, 8.72 along b and 8.92 at 17° from a, with a harmonic mean of 8.73.", "The mean plasma frequency is 4.14 eV for the majority spin and 3.34 eV for the minority spin, which add in squares. In these sums the two spins have 0.38 and 0.33 states per eV and atom, with root-mean-square velocities of 4.83 and 4.21 × 10⁵ m/s. With one relaxation time, the current's spin polarisation is 21%, in favour of the majority spin."]}, "run_times": {"this_property": ["r²SCAN single point with band energies, 15 runs (8 atoms, 900 k-points, spin-polarised): from 39 s (bands at 205 k-points) to 61 s (bands at 557 k-points) on 16 vCPUs (AMD EPYC), summing to 13 min.", "BoltzTraP2, band interpolation and Boltzmann transport, 3 runs (8 atoms, 18 bands): from 17 s (205 irreducible k-points) to 29 s (1,414 irreducible k-points) on 4 vCPUs (AMD EPYC), summing to 70 s.", "BoltzTraP2, band interpolation and Boltzmann transport (8 atoms, 18 bands, 3,900 irreducible k-points): 60 s on 32 vCPUs (AMD EPYC).", "Together these used 4.0 vCPU-hours."]}}